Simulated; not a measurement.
{"formula": "MnAu8", "space_group": "I4/mmm", "property": "electric field gradients and quadrupole couplings", "method": {"name": "r²SCAN", "program": "dft", "known_error": "These runs use the DFT code's usual PAW data, as the ground state did."}, "notes": ["The gradients are for atoms at rest. Vzz is the tensor's principal value of largest size. A coupling is the size of eQVzz/h, for the isotope's tabulated quadrupole moment Q (Stone, IAEA, INDC(NDS)-0833, 2021). A site's number counts its element's sites in the structure's order.", "Spin–orbit coupling is left out, which can move the gradients at and beside Au. In our tests it moved some heavy elements' by next to nothing, and Bi's in Bi₂Se₃ by over half.", "The remaining notes are on the crystal's structure and ground state.", "r²SCAN can give a metal moments that are too large, or that the real one lacks, and can choose the wrong order."], "caution": "Some of these results are doubtful; see the notes after them.", "structure": {"cell": {"a": 8.718, "c": 4.103}, "sites": [["Mn", "2a", 0, 0, 0], ["Au", "8h", 0.3371, 0.3371, 0], ["Au", "8i", 0.3298, 0, 0]], "relaxed_in": "r²SCAN", "starting_structure": "a calculated one, made by putting other elements into a structure from the Materials Project or the Crystallography Open Database and relaxing it with the learned potential PET-OMat"}, "values": {"sites": {"Mn": {"Vzz_1e21_V_per_m2": -0.52, "asymmetry": 0.43, "isotope": "55Mn", "quadrupole_coupling_size_MHz": 4.18, "highest_NQR_line_MHz": 1.21}, "Au1": {"Vzz_1e21_V_per_m2": -5.47, "asymmetry": 0.62, "Vzz_axis": "at right angles to c", "isotope": "197Au", "quadrupole_coupling_size_MHz": 72.3, "highest_NQR_line_MHz": 38.4}, "Au2": {"Vzz_1e21_V_per_m2": 4.7, "asymmetry": 0.25, "Vzz_axis": "at right angles to c (along its bonds to Au and Mn)", "isotope": "197Au", "quadrupole_coupling_size_MHz": 62.1, "highest_NQR_line_MHz": 31.4}}}, "ground_state": {"method": "r²SCAN", "program": "dft", "energy_above_hull_meV_per_atom": 11, "magnetic_order": "antiferromagnetic"}, "notes_on_the_results": {"notes": ["At Au1, a coarser mesh of k-points changes the gradient by 13%.", "At Au2, a coarser mesh of k-points changes the gradient by 8%.", "By Löwdin's projections in the DFT code, Au1's d orbitals hold 9.76 electrons, and dxy + dx²−y² − (dxz + dyz)/2 − dz² is 0.00, with z along the axis of Vzz; Au2's d orbitals hold 9.77 electrons, and dxy + dx²−y² − (dxz + dyz)/2 − dz² is +0.01, with z along the axis of Vzz. These counts move charge from anions to cations, so they compare only between sites with like neighbours, and to about 0.03 electron. A positive imbalance makes Vzz more positive, but uneven p orbitals, which aren't counted, often outweigh it.", "The gradient at Au1 and Au2 is less sure than the known error says. Those of linear gold(I) were 11 to 38% too small, and those of square-planar gold(III) up to 1.9 mm/s off, most of all where the measured one is near zero.", "At Mn, a coarser mesh of k-points may change the gradient by up to a quarter, or by 0.04 × 10²¹ V/m² where it is small.", "The gradients are those of the magnetic state, whose order, uneven filling of the orbitals or slight distortion can give a site a gradient or an asymmetry that the structure's symmetry forbids. Where it makes a site's atoms differ, the largest is given. Vzz runs from −5.47 to −5.04 at Au1. An NQR line leaves out the hyperfine field of that order, which would split it."]}, "run_times": {"this_property": ["r²SCAN single point with electric field gradients (18 atoms, 640 k-points, spin-polarised): 99 s on 16 vCPUs (Intel Xeon).", "r²SCAN single point with electric field gradients on a coarser k-mesh as a check (18 atoms, 288 k-points, spin-polarised): 86 s on 16 vCPUs (Intel Xeon).", "r²SCAN single point (18 atoms, 288 k-points, spin-polarised): 62 s on 16 vCPUs (AMD EPYC).", "Together these used 66 vCPU-minutes."]}}